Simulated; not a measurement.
{"formula": "BiAsSe", "space_group": "Pnma", "property": "surface energy and work function", "of": {"face": "(0 0 1)", "termination": "Se, with Bi at 0.62 Å and As at 3.44 Å beneath it as cut"}, "method": {"name": "r²SCAN+rVV10 on a slab", "program": "dft", "known_error": "In our r²SCAN tests, work functions were 0.2 eV too low on average and up to 0.7 (37 faces of 16 crystals), and five elements' mean surface energies within 21% of measurement; compounds' are untested."}, "notes": ["The surface stress is rough: in our test on one face of a metal, it went from 0.8 to 1.9 N/m with the mesh and the thickness.", "The cut isn't flat, but goes round some atoms.", "The cut breaks 12.8 Bi–Se (3.23 Å) bonds per nm², for the two new faces together.", "The slab is bare and stoichiometric. A learned potential (PET-OMat) chose its cut and starting positions, from which r²SCAN+rVV10 relaxed it. A reconstruction may have been missed, and no other thickness was tried.", "The values leave out spin–orbit coupling."], "caution": "Some of these results are doubtful; see the notes after them.", "values": {"surface_energy_J_per_m2": 0.56, "work_function_eV": null, "tensile_surface_stress_averaged_over_directions_N_per_m": 0.9, "outer_atoms_move_out_from_slab_middle_A": {"Se": 0.03}}, "structure": {"cell": {"a": 8.031, "b": 3.889, "c": 10.152}, "sites": [["Bi", "4c", 0.1386, 0.25, 0.2107], ["As", "4c", 0.0986, 0.25, 0.4879], ["Se", "4c", 0.0944, 0.25, 0.8509]], "relaxed_in": "r²SCAN+rVV10", "starting_structure": "a calculated one from the Alexandria database", "slab": {"atoms": 24, "thickness_A": 20.3, "surface_cell": {"a": 3.89, "b": 8.03, "gamma": 90.0}}}, "ground_state": {"method": "r²SCAN+rVV10", "program": "dft", "energy_above_hull_meV_per_atom": 62, "magnetic_order": "none"}, "notes_on_the_results": {"notes": ["The crystal has next to no gap, but the slab has one of 0.29 eV, and its Fermi level is taken at the middle of that. So its levels are unreliable, and aren't given as values."]}, "run_times": {"this_property": ["The learned potential PET-OMat, first guess at the structure, which DFT may not use (12 atoms): 11 s on 4 vCPUs (AMD EPYC).", "The learned potential PET-OMat, screening and relaxations of candidate slabs, 3 runs (at most 112 atoms): from 39 s (1 face) to 6.2 min (14 faces) on 16 vCPUs (AMD EPYC), summing to 8.1 min.", "r²SCAN+rVV10 relaxation in a fixed cell, 4 runs (cell with vacuum): from 7.4 min (24 atoms, 30 k-points, 7 steps) to 87 min (48 atoms, 16 k-points, 14 steps) on 16 vCPUs, summing to 2.4 h.", "r²SCAN+rVV10 single point, 7 runs: from 40 s (12 atoms, 686 k-points) to 16 min (48 atoms, 30 k-points, cell with vacuum) on 16 vCPUs, summing to 30 min.", "r²SCAN+rVV10 single point with band energies, 3 runs (cell with vacuum): from 2.5 min (24 atoms, 70 k-points, bands at 21 k-points) to 21 min (48 atoms, 30 k-points, bands at 14 k-points) on 16 vCPUs, summing to 29 min.", "Together these used 56 vCPU-hours.", "These runs were for 4 cuts of its faces together."]}}